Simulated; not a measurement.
{"formula": "CaPdAg4", "space_group": "F-43m", "property": "electric field gradients and quadrupole couplings", "method": {"name": "r²SCAN", "program": "dft", "known_error": "In our tests on 74 crystals, 83 quadrupole couplings of various elements lay typically 10% from the measured ones, and within 25% four times in five, though small ones can be far off."}, "notes": ["The gradients are for atoms at rest. Vzz is the tensor's principal value of largest size."], "structure": {"cell": {"a": 7.722}, "sites": [["Ca", "4a", 0, 0, 0], ["Pd", "4c", 0.25, 0.25, 0.25], ["Ag", "16e", 0.6246, 0.6246, 0.6246]], "relaxed_in": "r²SCAN", "starting_structure": "a calculated one from the Alexandria database"}, "values": {"sites": {"Ca": {"Vzz_1e21_V_per_m2": 0.0}, "Pd": {"Vzz_1e21_V_per_m2": 0.0}, "Ag": {"Vzz_1e21_V_per_m2": -8.94, "asymmetry": 0.0, "Vzz_axis": "along ⟨111⟩"}}}, "ground_state": {"method": "r²SCAN", "program": "dft", "energy_above_hull_meV_per_atom": 73, "magnetic_order": "none"}, "notes_on_the_results": {"notes": ["Among the atoms of Ag, Vzz lies along 4 different directions.", "By Löwdin's projections, Ag's d orbitals hold 9.85 electrons, and dxy + dx²−y² − (dxz + dyz)/2 − dz² is +0.02, with z along the axis of Vzz. These counts move charge from anions to cations, so they compare only between sites with like neighbours, and to about 0.03 electron. A positive imbalance makes Vzz more positive, but uneven p orbitals, which aren't counted, often outweigh it."]}, "run_times": {"this_property": ["r²SCAN single point with electric field gradients, 2 runs (6 atoms): 18 s (12×12×12 k-mesh) and 34 s (15×15×15 k-mesh) on 4 vCPUs (AMD EPYC).", "r²SCAN single point (6 atoms, 9×9×9 k-mesh): 13 s on 4 vCPUs (AMD EPYC).", "Together these used 4.3 vCPU-minutes."]}}